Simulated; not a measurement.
{"formula": "(NH4)4(HTeOF3)(HTeSO5F3)(SO4)", "space_group": "P1", "property": "effective masses", "method": {"name": "r²SCAN+rVV10 without spin–orbit coupling or phonons, as the bare bands' conductivity masses, averaged over each edge's carriers at 300 K", "program": "The DFT code and BoltzTraP2 26.3.1"}, "notes": ["A carrier's mass is the harmonic mean over directions.", "The distance to the next band is the least at one k-point, among the states within 0.1 eV of the edge.", "A density-of-states mass gives the effective density of states at 300 K, and can lie under the conductivity mass where a band isn't parabolic.", "Spin–orbit coupling on its heavy atoms can change the masses markedly.", "Values are capped at 50 mₑ. A heavier mass is only rough, and the interpolation's noise can make it far too light.", "Coordinates of k are in the reciprocal axes of the conventional cell.", "The remaining notes are on the crystal's structure and ground state.", "In a crystal of molecules, the gap in r²SCAN+rVV10 was typically 35 to 45% narrower than by G₀W₀ in our tests.", "With spin–orbit coupling a gap in r²SCAN+rVV10 is usually too narrow, so it needn't be nearer the real one than the gap without."], "values": {"electron_mass_mₑ": 4.5, "electron_masses_by_direction_mₑ": {"at 10° from [1−11]": 2.4, "at 9° from [1−1−1]": 4.1, "at 6° from [110]": "over 50"}, "electron_density_of_states_mass_mₑ": 6.7, "effective_density_of_conduction_states_at_300_K_per_cm3": 4.3e+20, "conduction_bottom_at": "zone-boundary point k = (0, 0.5, 0.5)", "distance_to_the_next_conduction_band_eV": 0.48, "hole_mass_mₑ": 30, "hole_masses_by_direction_mₑ": {"at 7° from [1−1−1]": 20, "at 14° from [1−11]": 31, "at 15° from [110]": "over 50"}, "hole_density_of_states_mass_mₑ": 16, "effective_density_of_valence_states_at_300_K_per_cm3": 1.6e+21, "valence_top_at": "near k = (−0.21, 0.27, 0.47)", "distance_to_the_next_valence_band_eV": 0.01}, "structure": {"cell": {"a": 6.918, "b": 7.445, "c": 8.442, "alpha": 78.51, "beta": 89.6, "gamma": 73.55}, "sites": [["N", "1a", 0, 0, 0], ["N", "1a", 0.0538, 0.9603, 0.4811], ["N", "1a", 0.5386, 0.5809, 0.5087], ["N", "1a", 0.6059, 0.5425, 0.0115], ["H", "1a", 0.0036, 0.0617, 0.5496], ["H", "1a", 0.1119, 0.8913, 0.0681], ["H", "1a", 0.078, 0.8241, 0.5486], ["H", "1a", 0.0526, 0.1148, 0.9521], ["H", "1a", 0.1369, 0.4602, 0.9724], ["H", "1a", 0.186, 0.9752, 0.4317], ["H", "1a", 0.4032, 0.574, 0.5564], ["H", "1a", 0.49, 0.6498, 0.9467], ["H", "1a", 0.5189, 0.7105, 0.4314], ["H", "1a", 0.5527, 0.431, 0.0685], ["H", "1a", 0.5905, 0.4674, 0.4527], ["H", "1a", 0.6421, 0.5673, 0.6011], ["H", "1a", 0.6707, 0.5934, 0.0952], ["H", "1a", 0.7112, 0.4995, 0.9295], ["H", "1a", 0.7852, 0.7782, 0.7432], ["H", "1a", 0.9441, -0.0481, 0.9095], ["H", "1a", 0.8855, 0.0399, 0.0762], ["H", "1a", 0.9456, 0.9833, 0.3897], ["Te", "1a", 0.1227, 0.466, 0.2585], ["Te", "1a", 0.4934, 0.0675, 0.7419], ["S", "1a", 0.033, 0.4314, 0.6906], ["S", "1a", 0.5543, 0.1201, 0.3209], ["O", "1a", -0.0082, 0.3098, 0.5862], ["O", "1a", 0.1476, 0.5583, 0.6062], ["O", "1a", 0.1508, 0.309, 0.8412], ["O", "1a", 0.1184, 0.5645, 0.0329], ["O", "1a", 0.427, 0.2765, 0.1879], ["O", "1a", 0.4381, 0.9871, 0.3868], ["O", "1a", 0.5992, 0.2126, 0.4515], ["O", "1a", 0.7394, 0.0252, 0.2515], ["O", "1a", 0.7663, 0.9143, 0.7502], ["O", "1a", 0.8388, 0.5513, 0.7401], ["F", "1a", -0.0028, 0.2805, 0.1959], ["F", "1a", 0.2142, 0.7033, 0.2568], ["F", "1a", 0.4136, 0.824, 0.7423], ["F", "1a", 0.4759, 0.9821, 0.9672], ["F", "1a", 0.6161, 0.2487, 0.8084], ["F", "1a", 0.8458, 0.6253, 0.2564]], "relaxed_in": "r²SCAN+rVV10", "starting_structure": "a calculated one from the Materials Project"}, "ground_state": {"method": "r²SCAN+rVV10", "program": "dft", "energy_above_hull_meV_per_atom": 0, "magnetic_order": "none"}, "notes_on_the_results": {"notes": ["The conduction band comes within 0.02 eV of its bottom at a point near k = (−0.21, 0.27, 0.47) too.", "Electrons, whose edge lies at the zone-boundary point k = (0, 0.5, 0.5): 2.43 mₑ at 10° from [1−11], 4.09 at 9° from [1−1−1] and 130 at 6° from [110], with a harmonic mean of 4.52. Their band comes within 0.02 eV of that edge at a point near k = (−0.21, 0.27, 0.47), where the gap counts as direct. Their density-of-states mass, with all bands and valleys, is 6.69 mₑ. At the edge's own wavevector, the next band lies 0.65 eV higher. Among the states within 0.1 eV of the edge, that vertical distance falls to about 0.48 eV.", "Holes, whose edge lies at a point near k = (−0.21, 0.27, 0.47): 20.1 mₑ at 7° from [1−1−1], 31.4 at 14° from [1−11] and 55 at 15° from [110], with a harmonic mean of 30.1. Their density-of-states mass, with all bands and valleys, is 16.3 mₑ. At the edge's own wavevector, the next band lies 0.11 eV lower. Among the states within 0.1 eV of the edge, that vertical distance falls to about 0.01 eV."], "on_the_method": {"known_error": "We have no test on crystals of molecules or on bands as narrow as its electrons' and holes', whose masses depend strongly on the functional, and whose real carriers often hop as small polarons."}}, "run_times": {"this_property": ["r²SCAN+rVV10 single point with band energies, 5 runs (42 atoms, 24 k-points): from 11 s (bands at 1 k-point) to 72 s (bands at 320 k-points) on 16 vCPUs (AMD EPYC), summing to 3.9 min.", "BoltzTraP2, band interpolation and Boltzmann transport (42 atoms, 7 bands, 343 irreducible k-points): 4 s on 4 vCPUs (AMD EPYC).", "Together these used 63 vCPU-minutes."]}}